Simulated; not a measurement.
{"formula": "Sr5Fe4MoO15", "space_group": "C2/m", "property": "magnetic ground state among collinear orders", "method": {"name": "r²SCAN+U (U = 2.5 eV on Fe and 2.7 eV on Mo)", "program": "dft", "known_error": "On oxides and halides with a U in our tests, it told rightly whether a magnet has a net moment or is an antiferromagnet in 158 of 184, missed measured ordered moments by 0.3 μB on average, and gave an order to 10 of 11 that really have none. Its competing phases and elements may have used one too. Put on one zero, their energies agreed within 0.13 meV per atom in nine of ten, but about one magnetic run in fifty ended in another state."}, "notes": ["The moments are spins alone, and a site's is that within a sphere whose radius is about 0.4 of its atom's shortest bond.", "A label such as Fe1 counts that element's sites, in the structure's order.", "In our tests on oxides, the gap in r²SCAN with a U missed measured ones by 0.5 eV on average, and was about as often too wide as too narrow."], "caution": "Some of these results are doubtful; see the notes after them.", "values": {"magnetic_order": "ferrimagnetic", "kind_of_order_is_decided_in_this_method": false, "net_moment_μB_per_formula_unit": 8.0, "magnetisation_T": 0.31, "site_moments_μB": {"Fe1": [3.36, -3.86], "Fe2": [3.73, 3.57], "O1": 0.08, "O3": [0.05, -0.05], "O5": 0.05, "O6": [0.03, 0.0]}, "list_of_orders": [{"order": "spins opposed in none of the Fe2–Fe2 pairs at 3.86 Å, 2/3 of the Fe1–Fe2 pairs at 3.88 Å and none of the Fe1–Fe1 pairs at 3.89 Å", "energy_meV_per_magnetic_atom": -1.7}, {"order": "parallel spins", "energy_meV_per_magnetic_atom": 0}, {"order": "spins opposed in none of the Fe2–Fe2 pairs at 3.86 Å, 1/3 of the Fe1–Fe2 pairs at 3.88 Å and half of the Fe1–Fe1 pairs at 3.89 Å", "energy_meV_per_magnetic_atom": 0.7}, {"order": "the ground state's order (spins opposed in none of the Fe2–Fe2 pairs at 3.86 Å, half of the Fe1–Fe2 pairs at 3.88 Å and all of the Fe1–Fe1 pairs at 3.89 Å)", "energy_meV_per_magnetic_atom": 26}, {"order": "spins opposed in all of the Fe2–Fe2 pairs at 3.86 Å, all of the Fe1–Fe2 pairs at 3.88 Å and all of the Fe1–Fe1 pairs at 3.89 Å", "energy_meV_per_magnetic_atom": 176}]}, "structure": {"cell": {"a": 16.565, "b": 5.518, "c": 6.771, "beta": 105.74}, "sites": [["Sr", "2a", 0, 0, 0], ["Sr", "4i", 0.2039, 0, 0.8058], ["Sr", "4i", 0.3946, 0, 0.6026], ["Fe", "4i", 0.2032, 0, 0.2982], ["Fe", "4i", 0.3985, 0, 0.0901], ["Mo", "2c", 0, 0, 0.5], ["O", "2b", 0, 0.5, 0], ["O", "4f", 0.25, 0.25, 0.5], ["O", "4i", 0.0987, 0, 0.4086], ["O", "4i", 0.304, 0, 0.1988], ["O", "8j", 0.0469, 0.2447, 0.6961], ["O", "8j", 0.1495, 0.2461, 0.1025]], "relaxed_in": "r²SCAN+U (U = 2.5 eV on Fe and 2.7 eV on Mo)", "starting_structure": "a calculated one from the Materials Project"}, "ground_state": {"method": "r²SCAN+U", "program": "dft", "energy_above_hull_meV_per_atom": 11}, "notes_on_the_results": {"notes": ["By their coarse meshes of k-points, the list's energies can be several meV off.", "The magnetic order is undecided, since the lowest states are too close to rank with confidence. One of them has opposed spins and no net moment, and the values are for another. Spins are opposed in half of the Fe1–Fe2 pairs at 3.87 Å and in none of the Fe2–Fe2 pairs at 3.88 Å. The pairs that O bridges at over 140° are Fe–O–Fe at 3.87 Å (177 to 180°), 3/7 opposed; and Fe–O–Fe at 3.90 Å (180°), all opposed.", "This is the lowest state found from 28 collinear starts. The list's distances and energies, per Fe, are from rougher runs with fewer k-points, on the structure relaxed from parallel spins. With the two compared states relaxed and with the full k-points, this state lies 18.4 meV per Fe below parallel spins. The order that is lowest in the list has no final run to set against this one, so the pattern of the opposed spins is in doubt. The list leaves out further states, from +2.5 up.", "In its magnetic order, a distortion shifts atoms by up to 0.08 Å, which is averaged out in the structure that is given. Before that averaging, half of Fe1 has 6 O at 1.86 to 2.07 Å and half has 6 O (3 at 1.95, 2 at 2.03 and 1 at 2.06 Å); half of Fe2 has 6 O (3 at 1.90, 1 at 1.91 and 2 at 2.06 Å) and half has 6 O (1 at 1.90, 3 at 1.96 and 2 at 2.03 Å).", "The electrons with a U may settle in several states, and this is the lowest that a search found in this cell."]}}